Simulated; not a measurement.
{"formula": "Rb6H4Se", "space_group": "Cmcm", "property": "refractive index and optical absorption", "method": {"name": "r²SCAN+rVV10 by independent particles, moved to HSE06's gap, without excitons, local fields, phonons or spin–orbit coupling", "program": "dft", "known_error": "In our tests on 54 crystals with direct gaps over 1.2 eV, it missed the refractive index measured below the gap by 3% on average, while Abbe numbers were about a quarter too high, and absorption near the edge was often only half the measured."}, "notes": ["The onsets share the error of HSE06's gap. In our tests on 150 semiconductors to which it gave 1 to 4 eV, HSE06 missed the measured gap by 0.3 eV on average, and was up to about 1 eV too narrow in ionic ones.", "The remaining notes are on the crystal's structure and ground state.", "The gap in r²SCAN+rVV10 is typically 20 to 30% too narrow, by our tests."], "structure": {"cell": {"a": 4.517, "b": 13.592, "c": 21.398}, "sites": [["Rb", "4a", 0, 0, 0], ["Rb", "4c", 0, 0.1609, 0.25], ["Rb", "8f", 0, 0.2689, 0.587], ["Rb", "8f", 0, 0.4522, 0.1577], ["H", "8f", 0, 0.0932, 0.1223], ["H", "8f", 0, 0.3623, 0.0383], ["Se", "4c", 0, 0.8371, 0.25]], "relaxed_in": "r²SCAN+rVV10", "starting_structure": "a calculated one from the Alexandria database"}, "values": {"refractive_index_at_long_wavelengths": 1.73, "electronic_permittivity": 2.98, "refractive_index_at_589_nm": 1.8, "refractive_index_at_589_nm_by_polarisation": {"along a": 1.78, "along b": 1.82, "along c": 1.8}, "birefringence_at_long_wavelengths": 0.027, "birefringence_at_589_nm": 0.039, "abbe_number": 13, "onset_of_direct_absorption_at_1_per_μm_eV": 3.17, "onset_above_band_gap_eV": 0.08, "onset_of_direct_absorption_at_10_per_μm_eV": 3.85, "direct_absorption_at_589_nm_per_μm": 0, "efficiency_of_an_ideal_solar_cell_0.5_μm_thick_by_direct_absorption_percent": 2.2}, "ground_state": {"method": "r²SCAN+rVV10", "program": "dft", "energy_above_hull_meV_per_atom": 30, "magnetic_order": "none"}, "notes_on_the_results": {"notes": ["Every transition is moved up by 0.57 eV, which makes the least direct gap 3.11 eV, as in HSE06. The band gap in HSE06 is 3.09 eV, and without phonons nothing is absorbed between the two.", "The transition across r²SCAN+rVV10's least direct gap, at Γ, is weak: its Kane energy 2|p|²/m is 0.23 eV, as a mean over polarisations (0.70 along a, 0.00 along b and 0.00 along c). That is summed over the 2 transitions within about 0.03 eV of the lowest. The first transition at that point whose mean Kane energy is 1 eV or more lies 0.69 eV higher.", "Some polarisation reaches 1 per μm at 3.12 eV, and at 3.75 eV all of them do, a spread of 0.63 eV. By axis, it is first reached at 3.12 eV along a, 3.75 eV along b and 3.64 eV along c. In between, the strongest absorption falls back to 1.3 per μm, at 3.65 eV.", "Up to 10 eV, the mean ε₂, smoothed by 0.1 eV, has 5 peaks, of which the lowest in energy and the most prominent are 2.3 at 4.1 eV, 3.1 at 4.7 eV, 3.1 at 6.1 eV and 2.1 at 7.3 eV.", "Sunlight (AM1.5G) offers 1.4 mA/cm² above the band gap of 3.09 eV, of which a film 500 nm thick on a mirror, with no reflection at its front, absorbs 0.9. With only the radiative loss of a perfect absorber with that gap, a film's efficiency would be 2.2%."]}, "run_times": {"this_property": ["HSE06 single point with band energies (22 atoms, 20 k-points, bands at 4 k-points): 39 s on 32 vCPUs (Intel Xeon).", "r²SCAN+rVV10 single point with independent-particle optics (22 atoms, 24 k-points, 189 bands, k·p interpolation between the k-points): 1.7 min on 4 vCPUs (Intel Xeon).", "r²SCAN+rVV10 single point with independent-particle optics (22 atoms, 24 k-points, 1 k-point for the optics, 48 empty bands): 60 s on 4 vCPUs (Intel Xeon).", "Together these used 32 vCPU-minutes."]}}